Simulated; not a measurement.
{"formula": "TlMnIO6", "space_group": "P312", "property": "altermagnetism and spin splitting", "method": {"name": "r²SCAN", "program": "dft", "known_error": "Its classing of a given order agreed with a second analysis for all 137 antiferromagnets in our tests, so it is as sure as the calculated order and structure."}, "notes": ["These values belong to the calculated collinear order, which may well not be the real one, and another order would have others.", "The values leave out spin–orbit coupling.", "The remaining notes are on the crystal's structure and ground state.", "r²SCAN can choose the wrong magnetic order, or give one to a crystal that really has none."], "caution": "The crystal's structure or ground state is in some doubt; see the notes after the results.", "values": {"is_altermagnet": false, "largest_spin_moment_within_a_sphere_μB": 2.48}, "structure": {"cell": {"a": 5.035, "c": 6.309}, "sites": [["Tl", "1a", 0, 0, 0], ["Mn", "1d", "1/3", "2/3", 0.5], ["I", "1f", "2/3", "1/3", 0.5], ["O", "6l", 0.3805, 0.0014, 0.6681]], "relaxed_in": "r²SCAN", "starting_structure": "a calculated one, made by putting other elements into a structure from the Materials Project or the Crystallography Open Database and relaxing it with the learned potential PET-OMat"}, "ground_state": {"method": "r²SCAN", "program": "dft", "energy_above_hull_meV_per_atom": 25, "magnetic_order": "antiferromagnetic"}, "notes_on_the_results": {"notes": ["In the calculated order, spins are opposed in 2/3 of the Mn–Mn pairs at 5.04 Å and in all at 6.31 Å. The real crystal's pattern can be another.", "It isn't an altermagnet, since a translation takes one spin's atoms to the other's, which makes the two spins' bands the same at every k-point. None of the orders that were searched is one.", "The remaining notes are on the crystal's structure and ground state.", "Without a U, the gap in r²SCAN of a compound with moments on an open d shell can be several times too narrow."]}}